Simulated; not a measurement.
{"series": "Al(C2H5)3F*, on the clean faces of conductors", "what_changes": "the face", "about": "These values are gathered from the members' own records, and the series may have further members that aren't given here. A pair of members is compared in the methods that have both. The methods disagree on it if two put it in opposite orders, each by more than any stated margin, and it's otherwise too close to tell if one is within that margin. Signs are counted likewise. A percentage is null where the mean size is within the margin. Agreement between methods doesn't show that they're right.", "quantities": [{"quantity": "the energy of Al(solid) + 6 CH4(g) + HF(g) → Al(C2H5)3F* + 5 H2(g), in eV", "methods_and_checks": ["Plane-wave PAW DFT. rev-vdW-DF2 made the structures and vibrations, from starts that learned potentials proposed, and r²SCAN+rVV10, optB88-vdW and RPBE are single points on those structures. optB88-vdW is close kin to rev-vdW-DF2, so their agreement shows little, and RPBE has no dispersion, so it binds large fragments too weakly. A star marks what is adsorbed. Each fragment is alone in its cell on a clean face, where a film that grows is crowded and rough. Energies are electronic, with no zero-point energy unless they say so. Against 9 binding energies of H, O and small molecules on Ru, Rh and Ir, derived from measurements, the mean absolute error was 0.33 eV (29% of the mean size) in rev-vdW-DF2, 0.49 (43%) in r²SCAN+rVV10, 0.33 (29%) in optB88-vdW and 0.29 (25%) in RPBE. In rev-vdW-DF2, all of them were too strong. RPBE's error is mostly that of NH₃ and two alkanes, which it binds too weakly or not at all. In rev-vdW-DF2, 7 differences between them of over 0.2 eV (0.61 on average) were 25% off, and 100% had the right sign. So rev-vdW-DF2 missed our pass mark (0.2 eV and 25%, with differences under 50% off and 85% right in sign). Trends between faces are barely tested. No measured case had a halogen, a precursor or a large ligand, or was on Mo or a compound. In all 26 whole reactions that were checked against tabulated enthalpies (of metal halides, carbonyls and RuO₄), all four methods put the way from the gaseous precursor to the film too far uphill, by a mean 1.6 to 1.9 eV a molecule (47% to 57% of the mean size). Their spread doesn't show this error, and how it's shared among the steps is unknown."], "members": [{"member": "Al₃Ta(110)", "rev-vdW-DF2": 1.22, "r²SCAN+rVV10": 1.52, "optB88-vdW": 0.76, "RPBE": 3.02}, {"member": "Al₃Ti(110)", "rev-vdW-DF2": 1.53, "r²SCAN+rVV10": 1.85, "optB88-vdW": 1.07, "RPBE": 3.32}, {"member": "D0₂₃-ZrAl₃(110)", "rev-vdW-DF2": 1.18, "r²SCAN+rVV10": 1.43, "optB88-vdW": 0.73, "RPBE": 2.98}, {"member": "IrAl(110)", "rev-vdW-DF2": 1.07, "r²SCAN+rVV10": 1.01, "optB88-vdW": 0.86, "RPBE": 3.77}, {"member": "RhAl(110)", "note": "It is 0.16 eV higher in rev-vdW-DF2 in the lowest pose found with no bond past the usual limit.", "rev-vdW-DF2": 1.32, "r²SCAN+rVV10": 1.26, "optB88-vdW": 1.13, "RPBE": 4.07}, {"member": "RuAl(100)", "note": "In DFT 3 of its 5 starts didn't stay whole, and the lowest of those became Al(C2H5)2F* + C2H5*, so this minimum may be a high and short-lived one, whose energy is no guide to how strongly the face binds it.", "rev-vdW-DF2": 0.63, "r²SCAN+rVV10": 0.89, "optB88-vdW": 0.15, "RPBE": 2.5}, {"member": "RuAl(110)", "note": "In DFT 3 of its 5 starts didn't stay whole, and the lowest of those became Al(C2H5)2F* + C2H5*, so this minimum may be a high and short-lived one, whose energy is no guide to how strongly the face binds it.", "rev-vdW-DF2": 0.89, "r²SCAN+rVV10": 0.86, "optB88-vdW": 0.72, "RPBE": 3.75}, {"member": "γ-TiAl(110)", "rev-vdW-DF2": 1.49, "r²SCAN+rVV10": 1.79, "optB88-vdW": 1.03, "RPBE": 3.22}], "agreement": {"margin": 0.05, "all methods but RPBE": {"on_each_member's_sign": {"agree": 8, "disagree": 0}, "on_each_pair's_order": {"agree": 17, "disagree": 6, "too_close_to_tell": 5}}, "all methods": {"on_each_member's_sign": {"agree": 8, "disagree": 0}, "on_each_pair's_order": {"agree": 12, "disagree": 12, "too_close_to_tell": 4}}, "r²SCAN+rVV10 against rev-vdW-DF2": {"on_each_member's_sign": {"agree": 8, "disagree": 0}, "on_each_pair's_order": {"agree": 23, "disagree": 2, "too_close_to_tell": 3}, "mean_difference": 0.16, "mean_absolute_difference_as_percent_of_the_mean_size": 16.9, "mean_absolute_difference_in_changes_between_members_as_percent_of_their_mean_size": 54.1}, "optB88-vdW against rev-vdW-DF2": {"on_each_member's_sign": {"agree": 8, "disagree": 0}, "on_each_pair's_order": {"agree": 20, "disagree": 4, "too_close_to_tell": 4}, "mean_difference": -0.36, "mean_absolute_difference_as_percent_of_the_mean_size": 30.9, "mean_absolute_difference_in_changes_between_members_as_percent_of_their_mean_size": 42.4}, "RPBE against rev-vdW-DF2": {"on_each_member's_sign": {"agree": 8, "disagree": 0}, "on_each_pair's_order": {"agree": 15, "disagree": 10, "too_close_to_tell": 3}, "mean_difference": 2.16, "mean_absolute_difference_as_percent_of_the_mean_size": 185.4, "mean_absolute_difference_in_changes_between_members_as_percent_of_their_mean_size": 153.4}}}]}